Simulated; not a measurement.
{"formula": "Ra3ThTe7", "space_group": "Imm2", "property": "electric field gradients and quadrupole couplings", "method": {"name": "r²SCAN+rVV10", "program": "dft", "known_error": "In our tests on 74 crystals, 83 quadrupole couplings of various elements lay typically 10% from the measured ones, and within 25% four times in five, though small ones can be far off."}, "notes": ["The gradients are for atoms at rest. Vzz is the tensor's principal value of largest size. A coupling is the size of eQVzz/h, for the isotope's tabulated quadrupole moment Q (Stone, IAEA, INDC(NDS)-0833, 2021). A site's number counts its element's sites in the structure's order.", "Spin–orbit coupling is left out, which can move the gradients at and beside Th and Te. In our tests it moved some heavy elements' by next to nothing, and Bi's in Bi₂Se₃ by over half.", "The remaining notes are on the crystal's structure and ground state.", "Nearly all the compounds of Ra from which the hull is built are copies of like elements' compounds, so a missing competing phase is likelier than usual.", "Without spin–orbit coupling, a narrow gap in r²SCAN+rVV10 of a compound of Sb, Te, Hg or Tl can be too wide as well as too narrow."], "structure": {"cell": {"a": 6.333, "b": 13.528, "c": 10.336}, "sites": [["Ra", "2a", 0, 0, 0], ["Ra", "4d", 0, 0.2603, 0.2911], ["Th", "2b", 0, 0.5, 0.906], ["Te", "2a", 0, 0, 0.3509], ["Te", "4c", 0.2802, 0, 0.6905], ["Te", "4d", 0, 0.2668, 0.9473], ["Te", "4d", 0, 0.3977, 0.6186]], "relaxed_in": "r²SCAN+rVV10", "starting_structure": "a guess, made by putting other elements into another crystal's structure, with its cell estimated from like compounds, by learned potentials and a fit to DFT's volumes"}, "values": {"sites": {"Ra1": {"Vzz_1e21_V_per_m2": -0.69, "asymmetry": 0.25}, "Ra2": {"Vzz_1e21_V_per_m2": 9.6, "asymmetry": 0.33}, "Th": {"Vzz_1e21_V_per_m2": -8.26, "asymmetry": 0.19, "Vzz_axis": "along b (towards a neighbouring Te)", "isotope": "229Th", "quadrupole_coupling_size_MHz": 621, "highest_NQR_line_MHz": 185}, "Te1": {"Vzz_1e21_V_per_m2": 7.17, "asymmetry": 0.07}, "Te2": {"Vzz_1e21_V_per_m2": 78.6, "asymmetry": 0.22}, "Te3": {"Vzz_1e21_V_per_m2": 5.28, "asymmetry": 0.66}, "Te4": {"Vzz_1e21_V_per_m2": 75.4, "asymmetry": 0.15}}}, "ground_state": {"method": "r²SCAN+rVV10", "program": "dft", "energy_above_hull_meV_per_atom": 15, "magnetic_order": "none"}, "notes_on_the_results": {"notes": ["We haven't compared a gradient at Ra1, Ra2 and Th with measurement, so the known error doesn't cover it."]}, "run_times": {"this_property": ["r²SCAN+rVV10 single point with electric field gradients (11 atoms, 96 k-points): 1.9 min on 4 vCPUs (Intel Xeon)."]}}